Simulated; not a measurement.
{"formula": "VFe4AlSi2", "space_group": "R-3m", "property": "band gap under pressure", "method": {"name": "r²SCAN, from cells of slightly less and more volume with the shape and atoms relaxed, at 0 K", "program": "dft", "known_error": "In our tests of r²SCAN on nine mostly stiff crystals without moments, the gap's dE/d ln V was on average 1.0 eV from the measured one and its dE/dP 7 meV per GPa, though a soft crystal's error per GPa can be many times that."}, "notes": ["The remaining notes are on the crystal's structure and ground state.", "In an intermetallic compound, boride, carbide or silicide of a transition metal, the gap in r²SCAN can be too wide as well as too narrow."], "caution": "Some of these results are doubtful; see the notes after them.", "structure": {"cell": {"a": 3.92, "c": 19.24}, "sites": [["V", "3a", 0, 0, 0], ["Fe", "6c", 0, 0, 0.1236], ["Fe", "6c", 0, 0, 0.3732], ["Al", "3b", 0, 0, 0.5], ["Si", "6c", 0, 0, 0.2486]], "relaxed_in": "r²SCAN", "starting_structure": "a guess, made by putting other elements into another crystal's structure, and relaxing or resizing it with learned potentials"}, "values": {"gap_slope_with_pressure_meV_per_GPa": 3.2, "gap_slope_with_log_volume_eV": -0.85, "least_direct_gap_slope_with_log_volume_eV": -1.09, "hydrostatic_bulk_modulus_GPa": 262}, "ground_state": {"method": "r²SCAN", "program": "dft", "energy_above_hull_meV_per_atom": 0, "band_gap_eV": 0.68, "magnetic_order": "none"}, "notes_on_the_results": {"notes": ["With 2% less and more volume (steps of 0.02 in ln V), and the shape and atoms relaxed, the pressure changes by +5.47 and −5.01 GPa, which is a bulk modulus of 262 GPa. Each 1% of volume changes a by 0.33% and c by 0.34%.", "The r²SCAN gap changes by +16 meV when squeezed and by −18 meV when stretched, so dE/d ln V is −0.85 eV and dE/dP is 3.2 meV per GPa.", "The least direct gap changes by +22 meV when squeezed and by −22 meV when stretched, so its dE/d ln V is −1.09 eV and its dE/dP is 4.2 meV per GPa.", "A slope of under 1 eV in the volume is within the method's error, so even its sign is unsure."]}, "run_times": {"this_property": ["r²SCAN relaxation in a fixed cell, 5 runs (8 atoms, 500 k-points): from 12 s (1 step) to 20 s (4 steps) on 4 vCPUs (AMD EPYC), summing to 79 s.", "r²SCAN single point with band energies, 3 runs (8 atoms, 256 k-points): from 7 s (bands at 35 k-points) to 8 s (bands at 46 k-points) on 4 vCPUs (AMD EPYC), summing to 22 s.", "Together these used 6.7 vCPU-minutes."]}}